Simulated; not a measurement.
{"formula": "Sr2YAsO6", "space_group": "R-3", "property": "spin–orbit splittings at the band edges", "method": {"name": "r²SCAN with spin–orbit coupling", "program": "dft", "known_error": "In our tests on 11 semiconductors with no atom heavier than tellurium, r²SCAN's split-off energies were typically 5% under the measured ones (in Carrier and Wei, arXiv:cond-mat/0403409), while its gaps are usually too narrow, and its spin splittings have had only one test against measurement (Sakano et al., arXiv:1205.3005)."}, "notes": ["The bands, and so the gap, were made self-consistent with spin–orbit coupling, with no atom moved.", "The crystal has an inversion, which with time reversal keeps every level twofold, so no band's spins are split.", "Coordinates of k are in the reciprocal axes of the conventional cell.", "The remaining notes are on the crystal's structure and ground state.", "The gap in r²SCAN is typically 20 to 30% too narrow, by our tests."], "structure": {"cell": {"a": 5.697, "c": 13.804}, "sites": [["Sr", "6c", 0, 0, 0.2516], ["Y", "3a", 0, 0, 0], ["As", "3b", 0, 0, 0.5], ["O", "18f", 0.0321, 0.4723, 0.2434]], "relaxed_in": "r²SCAN", "starting_structure": "a calculated one from the Alexandria database"}, "values": {"r²SCAN_gap_without_the_coupling_eV": 4.57, "r²SCAN_gap_with_the_coupling_eV": 4.57, "valence_top_at": "zone-boundary point k = (0, 0.5, 1)", "conduction_bottom_at": "zone-boundary point k = (0, 0.5, 1)", "valence_spin_splitting_meV": 0, "valence_spin_splitting_coefficient_α_eV_Å": 0, "conduction_spin_splitting_meV": 0, "conduction_spin_splitting_coefficient_α_eV_Å": 0}, "ground_state": {"method": "r²SCAN", "program": "dft", "energy_above_hull_meV_per_atom": 60, "magnetic_order": "none"}, "notes_on_the_results": {"notes": ["Without the coupling, neither edge is a threefold level that lies clear of the other bands, so no split-off energy is given."]}, "run_times": {"this_property": ["r²SCAN+SOC single point with band energies (10 atoms, 4×4×4 k-mesh, with a search for the band edges over many further k-points): 7 s on 16 vCPUs (AMD EPYC)."]}}